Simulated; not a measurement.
{"formula": "Fe2SbI8", "space_group": "Cm", "property": "magnetic ordering temperature, exchange couplings and magnons", "method": {"name": "r²SCAN+U+rVV10 (U = 2.5 eV on Fe) fit to collinear orders' energies, with a classical Monte Carlo", "program": "The DFT code and UppASD 6.0.2", "known_error": "On oxides and fluorides with a U it was mostly too low, and came within a quarter of the measured ordering temperature for 7 of 9 in our first test but only 1 of 11 in a second, where it gave 0.1 to 2 times the measured one, and it was far too high for a ferromagnetic iodide."}, "notes": ["The couplings are from the energies of collinear orders, with the relaxed crystal held. 19 runs were made, in cells of up to 44 atoms. The k-meshes have 6 to 12 points.", "The Curie–Weiss temperature is much rougher than an ordering temperature, and can have the wrong sign where couplings compete.", "A coupling's neighbours are the number of such pairs that an atom of its first site has, on average.", "With a U the couplings and magnons may still be too strong. Classical spins order too low, which can hide that in the temperature.", "An element's sites are numbered as they come in the structure.", "The values leave out spin–orbit coupling.", "The remaining notes are on the crystal's structure and ground state.", "In our tests on five chlorides and bromides, the gap in r²SCAN with a U was up to 1.5 eV too narrow.", "With spin–orbit coupling a gap in r²SCAN+U+rVV10 is usually too narrow, so it needn't be nearer the real one than the gap without.", "r²SCAN+U+rVV10 can choose the wrong magnetic order, or give one to a crystal that really has none.", "With a U, an order of the d orbitals can distort a crystal far more than it really does."], "caution": "Some of these results are doubtful; see the notes after them.", "structure": {"cell": {"a": 14.837, "b": 8.506, "c": 6.97, "beta": 92.56}, "sites": [["Fe", "2a", 0, 0, 0], ["Fe", "2a", 0.3563, 0, 0.2272], ["Sb", "2a", 0.1747, 0, 0.6205], ["I", "2a", 0.0042, 0, 0.3832], ["I", "2a", 0.3606, 0, 0.8584], ["I", "2a", 0.5188, 0, 0.3436], ["I", "2a", 0.837, 0, 0.8704], ["I", "4b", 0.0989, 0.2417, 0.865], ["I", "4b", 0.2694, 0.2411, 0.3538]], "relaxed_in": "r²SCAN+U+rVV10 (U = 2.5 eV on Fe)", "starting_structure": "a calculated one from the Open Quantum Materials Database"}, "values": {"neel_temperature_K": 20, "mean_field_temperature_K": 34, "curie_weiss_temperature_K": -56, "model_keeps_the_order": true, "magnon_bandwidth_meV": 4.7, "mean_spins_with_what_they_induce_μB": {"Fe2": 5.0, "Fe1": 4.0}, "chief_couplings": [{"pair": "Fe2–Fe1", "distance_Å": 5.04, "neighbours": 2, "spins": "opposed", "J_meV": -0.72}, {"pair": "Fe2–Fe1", "distance_Å": 5.45, "neighbours": 1, "spins": "parallel", "J_meV": -0.53}, {"pair": "Fe2–Fe1", "distance_Å": 7.11, "neighbours": 2, "spins": "opposed", "J_meV": -2.6}, {"pair": "Fe2–Fe1", "distance_Å": 7.71, "neighbours": 1, "spins": "parallel", "J_meV": -0.89}, {"pair": "Fe2–Fe2", "distance_Å": 8.51, "neighbours": 2, "spins": "parallel", "J_meV": -1.21}, {"pair": "Fe2–Fe2", "distance_Å": 8.55, "neighbours": 4, "spins": "opposed", "J_meV": -1.84}, {"pair": "Fe1–Fe1", "distance_Å": 8.55, "neighbours": 4, "spins": "opposed", "J_meV": -0.36}]}, "ground_state": {"method": "r²SCAN+U+rVV10", "program": "dft", "energy_above_hull_meV_per_atom": 82, "magnetic_order": "antiferromagnetic"}, "notes_on_the_results": {"notes": ["They are fitted to E = −Σ J e·e over pairs of unit vectors, so a positive J favours parallel spins. There are 10 couplings, out to 8.6 Å, which take in those of longer bonds. Of the couplings, 3 are too small to tell from none, and taken as none. The fit misses the energies by 0.19 meV per spin, where those energies span 11 meV per spin. So large a misfit could hide weak couplings that matter, so the results are rough.", "All of one atom's couplings add up to: Fe2 +10.1, Fe1 +6.65 meV. In such a sum each counts as positive where it favours this order. In the model, parallel spins lie 11 meV per spin above this order, with the structure held.", "In the model this order is stable against every small turn, so no spiral, canting or other order lies lower.", "The order's stiffness depends on distant couplings, which stand in for all longer ones, so the Monte Carlo's figure is rough.", "The magnons are from linear spin-wave theory without anisotropy, and long waves travel at 2.5 km/s in the fastest direction and 1.2 in the slowest. But the long waves depend too much on distant couplings for that to be given as a value.", "With the same couplings, quantum spins that all had one S would have mean-field and Curie–Weiss temperatures (S + 1)/S times as large as these classical ones. But the model's moments differ in size, and if the real spins do too, no such factor holds.", "The remaining notes are on the crystal's structure and ground state.", "The crystal's relaxation began in space group C2/m with 11 atoms in the primitive cell, and didn't keep that symmetry.", "The ground state's band edges weren't searched for again with spin–orbit coupling, so its gap with that may be too wide."]}, "run_times": {"this_property": ["r²SCAN+U+rVV10 single point, 19 runs (spin-polarised): from 21 s (22 atoms, 12 k-points) to 5.5 min (44 atoms, 8 k-points) on 16 vCPUs (Intel Xeon), summing to 23 min.", "UppASD, classical Heisenberg Monte Carlo temperature scan with the model's ground state and spin waves (4 spins and 22 couplings per cell, supercells of some thousands of spins): 22 s on 16 vCPUs (AMD EPYC).", "Together these used 6.2 vCPU-hours."]}}